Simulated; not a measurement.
{"material": "amorphous SiO₂/largely crystalline HfO₂ with an oxide layer of 50% La and 50% Na, at 10.9×10¹⁴ cations/cm²", "family": "thinner and thicker dipole layers between amorphous silica and largely crystalline hafnia", "design": {"dopant": "Na", "codopant": "La", "share": 50, "cations": 12}, "added_cations_1e14_per_cm2": {"La": 5.44, "Na": 5.44}, "method": "Learned potentials made this structure. NEP89 quenched the two films, and PET-MAD relaxed them, and then, with every mass set to 25 u, melted the middle of the stack at 5000 K, held it at 3200 K for 4.5 ps, cooled it to 1400 K in 9 ps and then to 100 K, and relaxed it. r²SCAN at 500 eV (PAW, Γ point, dipole correction) then relaxed it for up to 12 steps, towards 0.12 eV/Å. Atoms tagged 0 stayed where the potentials put them, and those tagged 2 moved as one body. The undoped stacks' and crystalline oxides' values were calculated beforehand in the DFT code, with the same PAW files. A threshold shift is the vacuum step of a blank, which is the same stack with a layer of HfO₂, less this stack's. The blank's layer has as many cations as this one. What HSE06 adds to the blank is taken from a blank with eight. No cell was tested for whether bonds still join the silica to the hafnia.", "check_against_measurements": "At this dose the method failed its check. With La, Al and Y, mean shifts from the blank were 0.37 V off, where predicting no shift gives 0.29, though the three came out in the measured order. From the stack with no layer, which wasn't the check's zero, they were 0.20 V off. The measured values were interpolated or scaled from other doses, and the other elements and quantities are unchecked at this one. Measured with La alone, in other stacks: −55 mV for each 10¹⁴/cm² (Suarez-Segovia et al., IEEE Electron Device Letters), and −0.35 V from a cap of unknown dose (Sato et al., VLSI Symposium 2008). No measured shift was compared for Na.", "limits": "There is no silicon channel, gate metal or fixed charge, and the layer was put at the interface by hand. The potentials have no explicit long-range electrostatics. PET-MAD's energies favour large dipoles more than r²SCAN's do, so it probably exaggerates differences between layers. The slab's free faces can set its gap. The melt's height is fixed by an assumed volume for each oxide, which the added thickness mostly repeats.", "note": "This is one small glass. Its step scatters from glass to glass by 0.6 to 1.2 V, depending on the layer, so only the mean of many is a prediction. A state's shares are as the DFT code divides it among the atoms, and another division would give other shares.", "zero_of_the_shifts": "The blank only adds HfO₂ to HfO₂, which should shift nothing, yet its vacuum step lies 0.41 ± 0.05 V from that of the stack with no layer, for an unknown cause. So the zero of these shifts is unsure by about that much, and those from the blank were mostly more negative than the measured ones.", "threshold_shift_of_all_cells_V": {"mean": -1.613, "standard_error": 0.081, "cells": 126, "mean_from_the_stack_with_no_layer": -1.198}, "r2SCAN": {"vacuum_step_hafnia_less_silica_eV": 0.628, "slab_gap_eV": 3.351, "highest_filled_state_shares": {"Si": 0.0, "O": 0.95, "Hf": 0.04, "Na": 0.0, "La": 0.01}, "lowest_empty_state_shares": {"Si": 0.2, "O": 0.68, "Hf": 0.0, "Na": 0.1, "La": 0.02}, "threshold_shift_V": -1.993, "largest_force_left_eV_per_angstrom": 0.082, "dopants": {"La": {"effective_coordination_number": 5.86, "oxygen_bond_angstrom": 2.469, "share_of_its_oxygens_on_Si": 0.27, "share_of_its_oxygens_on_Hf": 0.73}, "Na": {"effective_coordination_number": 4.51, "oxygen_bond_angstrom": 2.432, "share_of_its_oxygens_on_Si": 0.64, "share_of_its_oxygens_on_Hf": 0.48}}, "Si_O_Si_bridges": 44, "oxygens_on_one_Si": 9, "O_O_bonds": 0}, "structure_from_the_learned_potentials": {"cell_angstrom": [10.5, 10.5, 30.0], "elements": "Si O O O O Si Si O O O Si O Si O O Si Si O Si Si O O O O O O O Si O O Si O O O O O O O Si O Si Si O O Si O Si O O O O Si O O O O Si O O O Si O O Si O O Si O O Si Si Si O O O O Hf O O Hf Hf O O O O O Hf O O O O O Hf O O O Hf O O O O O O Hf O O Hf Hf Hf O O O O O Hf O O Hf Hf Hf O O Hf O O Hf O O O O Hf Hf O O Hf O Hf O Hf Hf O Hf Hf O O O O Na Na O Na La O O Na Na La La O La La O La O Na O O O", "tags": "111110100100100011010101010011010011110010011010100100100001111001011011112111211211121112121122212211112122121221111112222221212122112222122222111111111111111111111111", "positions_angstrom": [[3.009, 5.748, 16.622], [6.914, 7.779, 12.144], [1.835, 9.263, 13.968], [6.513, 6.586, 14.492], [0.324, 5.175, 12.475], [1.683, 9.349, 5.91], [9.191, 7.004, 9.642], [3.358, 4.165, 8.506], [4.925, 0.256, 5.668], [9.017, 8.605, 10.126], [9.61, 0.079, 6.094], [5.833, 0.377, 8.134], [3.062, 1.996, 11.548], [0.012, 7.313, 8.786], [5.95, 8.423, 5.338], [5.747, 9.278, 8.404], [8.33, 2.095, 10.056], [2.379, 3.425, 12.02], [7.364, 8.308, 6.182], [6.122, 1.402, 12.084], [2.105, 6.207, 7.753], [2.73, 6.021, 12.325], [8.967, 1.576, 5.916], [3.328, 4.277, 16.003], [4.511, 8.769, 7.459], [5.696, 8.813, 9.922], [7.072, 8.589, 7.766], [4.584, 9.181, 5.865], [9.132, 0.75, 10.471], [2.171, 0.816, 12.174], [1.116, 0.447, 8.215], [4.563, 1.985, 12.217], [8.209, 4.13, 6.606], [3.106, 8.949, 5.187], [7.784, 5.189, 12.6], [5.372, 5.72, 12.048], [2.994, 5.828, 18.282], [6.808, 1.966, 10.704], [8.014, 2.541, 6.838], [8.266, 6.064, 8.507], [6.694, 6.316, 12.944], [0.682, 6.831, 7.382], [0.907, 7.991, 6.303], [0.117, 9.573, 11.976], [5.794, 8.787, 11.529], [1.533, 2.036, 8.2], [10.027, 9.876, 10.496], [8.243, 2.182, 8.41], [1.529, 5.078, 10.132], [2.145, 10.183, 7.222], [6.48, 2.259, 6.431], [1.1, 10.369, 13.056], [10.131, 0.107, 7.652], [10.202, 5.732, 6.726], [9.428, 3.38, 13.126], [7.892, 6.78, 6.013], [8.597, 5.654, 6.957], [3.987, 2.076, 7.24], [8.492, 9.428, 5.775], [9.209, 6.007, 10.869], [1.702, 4.879, 11.731], [3.809, 6.316, 9.949], [8.882, 3.524, 10.633], [5.31, 1.259, 6.872], [0.48, 10.253, 5.216], [3.352, 1.975, 9.945], [3.064, 2.584, 8.438], [0.921, 10.238, 9.669], [4.347, 8.101, 11.97], [2.675, 5.5, 9.073], [4.056, 6.547, 11.554], [9.219, 4.552, 11.995], [0.29, 5.998, 18.824], [8.541, 1.419, 18.902], [1.94, 9.266, 22.999], [4.26, 6.81, 16.472], [4.141, 7.758, 18.518], [9.924, 4.533, 16.317], [8.939, 9.266, 22.998], [6.149, 7.351, 20.935], [1.943, 5.738, 20.193], [3.691, 8.94, 24.812], [8.388, 6.416, 18.009], [3.456, 0.166, 21.146], [0.313, 10.177, 21.163], [1.936, 1.294, 22.798], [2.105, 2.028, 20.782], [2.497, 7.794, 19.85], [6.645, 2.613, 20.713], [5.44, 4.015, 22.998], [5.8, 3.922, 18.436], [8.94, 4.018, 23.001], [5.438, 4.236, 20.361], [5.176, 8.8, 20.051], [3.689, 1.248, 24.752], [0.189, 6.5, 24.762], [3.691, 10.379, 23.281], [7.987, 7.711, 20.364], [7.19, 6.498, 24.757], [1.941, 4.018, 22.996], [9.832, 8.024, 15.795], [7.295, 0.134, 21.144], [6.993, 3.327, 16.12], [5.343, 0.84, 20.688], [0.192, 3.688, 24.811], [4.148, 2.561, 20.433], [5.439, 7.794, 24.388], [0.189, 10.381, 23.282], [6.806, 2.181, 17.828], [7.188, 3.689, 24.813], [0.078, 2.383, 20.799], [0.189, 8.942, 24.811], [8.937, 1.295, 22.801], [10.453, 1.515, 16.587], [5.155, 10.276, 16.917], [1.818, 1.027, 19.093], [7.23, 0.524, 16.586], [8.618, 2.055, 20.82], [9.012, 5.839, 20.052], [8.939, 7.795, 24.388], [8.941, 6.546, 22.804], [3.691, 6.498, 24.76], [5.439, 2.543, 24.387], [5.437, 1.294, 22.801], [0.189, 1.248, 24.754], [1.475, 9.621, 19.759], [7.188, 8.94, 24.812], [3.755, 5.216, 21.145], [5.437, 6.542, 22.804], [8.736, 3.932, 19.603], [8.94, 2.543, 24.387], [1.939, 7.796, 24.392], [1.935, 3.773, 19.639], [7.057, 5.341, 21.162], [0.19, 5.133, 23.289], [5.441, 9.265, 22.996], [3.691, 5.132, 23.286], [7.19, 1.247, 24.758], [10.176, 6.387, 16.938], [7.19, 5.13, 23.286], [1.938, 6.546, 22.807], [1.94, 2.543, 24.384], [7.191, 10.381, 23.284], [3.69, 3.689, 24.812], [5.99, 10.275, 12.042], [3.372, 9.411, 17.606], [0.172, 5.448, 21.192], [3.526, 3.173, 18.116], [1.094, 4.194, 14.779], [4.712, 0.069, 15.035], [6.929, 4.862, 10.148], [0.055, 3.01, 18.304], [0.167, 0.701, 14.06], [0.089, 9.218, 18.408], [0.614, 7.36, 13.818], [3.895, 8.469, 14.475], [8.875, 2.197, 14.886], [4.965, 2.432, 14.92], [5.497, 6.32, 19.355], [6.476, 5.72, 16.907], [8.043, 9.521, 18.824], [4.863, 1.831, 17.028], [0.852, 9.973, 16.235], [6.077, 8.502, 17.424], [7.65, 8.671, 15.264], [6.806, 1.859, 13.438], [5.929, 0.549, 18.819], [1.618, 6.346, 16.01]]}, "structure_after_r2SCAN": {"cell_angstrom": [10.5, 10.5, 30.0], "elements": "Si O O O O Si Si O O O Si O Si O O Si Si O Si Si O O O O O O O Si O O Si O O O O O O O Si O Si Si O O Si O Si O O O O Si O O O O Si O O O Si O O Si O O Si O O Si Si Si O O O O Hf O O Hf Hf O O O O O Hf O O O O O Hf O O O Hf O O O O O O Hf O O Hf Hf Hf O O O O O Hf O O Hf Hf Hf O O Hf O O Hf O O O O Hf Hf O O Hf O Hf O Hf Hf O Hf Hf O O O O Na Na O Na La O O Na Na La La O La La O La O Na O O O", "tags": "111110100100100011010101010011010011110010011010100100100001111001011011112111211211121112121122212211112122121221111112222221212122112222122222111111111111111111111111", "positions_angstrom": [[2.654, 5.788, 16.37], [6.913, 7.797, 12.092], [1.653, 9.32, 13.936], [6.368, 6.63, 14.407], [0.3, 5.245, 12.416], [1.683, 9.349, 5.91], [9.167, 7.037, 9.619], [3.358, 4.165, 8.506], [4.925, 0.256, 5.668], [8.956, 8.644, 10.025], [9.61, 0.079, 6.094], [5.833, 0.377, 8.134], [2.962, 1.972, 11.505], [0.012, 7.313, 8.786], [5.95, 8.423, 5.338], [5.747, 9.278, 8.404], [8.291, 2.13, 10.055], [2.323, 3.419, 11.963], [7.364, 8.308, 6.182], [6.039, 1.42, 12.02], [2.105, 6.207, 7.753], [2.746, 6.002, 12.285], [8.967, 1.576, 5.916], [2.959, 4.315, 15.747], [4.511, 8.769, 7.459], [5.676, 8.811, 9.909], [7.072, 8.589, 7.766], [4.584, 9.181, 5.865], [9.113, 0.792, 10.453], [2.027, 0.825, 12.1], [1.116, 0.447, 8.215], [4.468, 1.938, 12.129], [8.209, 4.13, 6.606], [3.106, 8.949, 5.187], [7.787, 5.233, 12.595], [5.386, 5.726, 11.951], [2.619, 5.886, 18.023], [6.753, 1.977, 10.645], [8.014, 2.541, 6.838], [8.266, 6.064, 8.507], [6.668, 6.342, 12.888], [0.682, 6.831, 7.382], [0.907, 7.991, 6.303], [0.024, 9.532, 11.916], [5.778, 8.802, 11.518], [1.533, 2.036, 8.2], [9.966, 9.895, 10.45], [8.243, 2.182, 8.41], [1.511, 5.088, 10.106], [2.145, 10.183, 7.222], [6.48, 2.259, 6.431], [0.939, 10.406, 13.001], [10.131, 0.107, 7.652], [10.202, 5.732, 6.726], [9.45, 3.395, 13.02], [7.892, 6.78, 6.013], [8.597, 5.654, 6.957], [3.987, 2.076, 7.24], [8.492, 9.428, 5.775], [9.18, 6.067, 10.858], [1.68, 4.894, 11.711], [3.799, 6.347, 9.91], [8.82, 3.585, 10.573], [5.31, 1.259, 6.872], [0.48, 10.253, 5.216], [3.321, 1.936, 9.913], [3.064, 2.584, 8.438], [0.893, 10.235, 9.654], [4.333, 8.108, 11.945], [2.675, 5.5, 9.073], [4.054, 6.556, 11.519], [9.204, 4.594, 11.953], [-0.088, 5.998, 18.561], [8.191, 1.486, 18.675], [1.525, 9.323, 22.733], [3.911, 6.833, 16.197], [3.761, 7.826, 18.24], [9.469, 4.659, 16.067], [8.524, 9.323, 22.732], [5.724, 7.427, 20.688], [1.55, 5.812, 19.937], [3.275, 8.997, 24.546], [8.041, 6.603, 17.813], [3.026, 0.198, 20.873], [-0.12, 10.251, 20.91], [1.521, 1.35, 22.532], [1.707, 2.085, 20.53], [2.119, 7.851, 19.584], [6.241, 2.654, 20.351], [5.024, 4.071, 22.732], [5.357, 3.994, 18.187], [8.525, 4.075, 22.735], [5.016, 4.3, 20.107], [4.765, 8.87, 19.784], [3.274, 1.304, 24.486], [-0.227, 6.556, 24.496], [3.276, 10.436, 23.015], [7.563, 7.792, 20.152], [6.775, 6.555, 24.491], [1.526, 4.075, 22.73], [9.512, 8.15, 15.586], [6.887, 0.197, 20.89], [6.676, 3.385, 15.974], [4.931, 0.872, 20.426], [-0.223, 3.745, 24.545], [3.744, 2.606, 20.194], [5.024, 7.851, 24.122], [-0.227, 10.438, 23.016], [6.436, 2.265, 17.687], [6.773, 3.745, 24.547], [-0.322, 2.482, 20.544], [-0.226, 8.999, 24.545], [8.522, 1.351, 22.535], [10.208, 1.675, 16.405], [4.838, 10.353, 16.66], [1.426, 1.06, 18.855], [6.908, 0.588, 16.407], [8.222, 2.121, 20.579], [8.604, 5.934, 19.826], [8.524, 7.851, 24.122], [8.526, 6.602, 22.538], [3.276, 6.555, 24.494], [5.024, 2.599, 24.121], [5.022, 1.35, 22.535], [-0.226, 1.305, 24.488], [1.103, 9.674, 19.575], [6.772, 8.996, 24.546], [3.354, 5.29, 20.888], [5.022, 6.598, 22.538], [8.299, 4.034, 19.348], [8.524, 2.6, 24.121], [1.523, 7.852, 24.126], [1.571, 3.836, 19.398], [6.639, 5.408, 20.9], [-0.225, 5.19, 23.023], [5.025, 9.321, 22.73], [3.275, 5.189, 23.02], [6.775, 1.304, 24.492], [9.812, 6.492, 16.693], [6.775, 5.187, 23.02], [1.523, 6.602, 22.541], [1.524, 2.6, 24.118], [6.776, 10.438, 23.018], [3.274, 3.746, 24.546], [6.004, 10.292, 12.003], [3.021, 9.467, 17.279], [-0.229, 5.526, 20.93], [3.123, 3.206, 17.858], [0.748, 4.207, 14.639], [4.465, 0.178, 14.775], [6.886, 4.904, 10.182], [-0.324, 3.179, 18.126], [-0.045, 0.758, 13.918], [-0.264, 9.236, 18.208], [0.314, 7.479, 13.693], [3.636, 8.484, 14.416], [8.631, 2.328, 14.804], [4.697, 2.551, 14.744], [5.101, 6.397, 19.095], [6.156, 5.804, 16.748], [7.685, 9.57, 18.581], [4.508, 1.894, 16.811], [0.575, 10.079, 16.118], [5.707, 8.548, 17.162], [7.342, 8.82, 15.122], [6.677, 1.976, 13.347], [5.548, 0.589, 18.574], [1.253, 6.377, 15.774]]}, "run_times": ["melt and quench of 2 cells with the learned potential PET-MAD, 64 runs (168 atoms): 3,001 to 10,819 s each on 4 vCPUs (AMD EPYC, Intel Xeon).", "r²SCAN relaxation, 126 runs (168 atoms): 140 to 1,086 s each on 16 vCPUs (AMD EPYC, Intel Xeon).", "HSE06 single point, 4 runs (168 atoms): 629 to 934 s each on 16 vCPUs (AMD EPYC, Intel Xeon)."]}